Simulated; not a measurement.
{"formula": "K4FeO4", "space_group": "P-1", "property": "magnetic ordering temperature, exchange couplings and magnons", "method": {"name": "r²SCAN+U (U = 2.5 eV on Fe) fit to collinear orders' energies, with a classical Monte Carlo", "program": "The DFT code and UppASD 6.0.2", "known_error": "On oxides and fluorides with a U it was mostly too low, and came within a quarter of the measured ordering temperature for 7 of 9 in our first test but only 1 of 11 in a second, where it gave 0.1 to 2 times the measured one, and it was far too high for a ferromagnetic iodide."}, "notes": ["The couplings are from the energies of collinear orders, with the relaxed crystal held. 24 runs were made, in cells of up to 36 atoms. The k-meshes have 16 to 32 points.", "The magnons are from linear spin-wave theory without anisotropy.", "The Curie–Weiss temperature is much rougher than an ordering temperature, and can have the wrong sign where couplings compete.", "A coupling's neighbours are the number of such pairs that an atom of its first site has, on average.", "With the same couplings, quantum spins S would have mean-field and Curie–Weiss temperatures (S + 1)/S times as large as these classical ones.", "With a U the couplings and magnons may still be too strong. Classical spins order too low, which can hide that in the temperature.", "The remaining notes are on the crystal's structure and ground state.", "In our tests on oxides, the gap in r²SCAN with a U missed measured ones by 0.5 eV on average, and was about as often too wide as too narrow.", "r²SCAN+U can choose the wrong magnetic order, or give one to a crystal that really has none."], "caution": "Some of these results are doubtful; see the notes after them.", "values": {"neel_temperature_K": 3.6, "mean_field_temperature_K": 6.0, "curie_weiss_temperature_K": 0.98, "model_keeps_the_order": true, "magnon_bandwidth_meV": 1.2, "fastest_magnon_speed_km_per_s": 0.38, "slowest_magnon_speed_km_per_s": 0.08, "mean_spins_with_what_they_induce_μB": {"Fe": 4.0}, "chief_couplings": [{"pair": "Fe–Fe", "distance_Å": 5.51, "neighbours": 1, "spins": "opposed", "J_meV": -0.1}, {"pair": "Fe–Fe", "distance_Å": 5.54, "neighbours": 1, "spins": "parallel", "J_meV": 0.1}, {"pair": "Fe–Fe", "distance_Å": 5.63, "neighbours": 1, "spins": "opposed", "J_meV": 0.02}, {"pair": "Fe–Fe", "distance_Å": 5.69, "neighbours": 1, "spins": "parallel", "J_meV": 0.14}, {"pair": "Fe–Fe", "distance_Å": 6.13, "neighbours": 1, "spins": "parallel", "J_meV": 0.05}, {"pair": "Fe–Fe", "distance_Å": 6.25, "neighbours": 2, "spins": "opposed", "J_meV": -0.43}, {"pair": "Fe–Fe", "distance_Å": 6.37, "neighbours": 2, "spins": "parallel", "J_meV": 0.31}, {"pair": "Fe–Fe", "distance_Å": 7.02, "neighbours": 1, "spins": "opposed", "J_meV": 0.12}, {"pair": "Fe–Fe", "distance_Å": 7.11, "neighbours": 1, "spins": "opposed", "J_meV": 0.06}, {"pair": "Fe–Fe", "distance_Å": 7.45, "neighbours": 2, "spins": "opposed", "J_meV": 0.05}, {"pair": "Fe–Fe", "distance_Å": 8.3, "neighbours": 1, "spins": "parallel", "J_meV": -0.01}]}, "structure": {"cell": {"a": 6.248, "b": 6.37, "c": 9.216, "alpha": 71.22, "beta": 80.73, "gamma": 72.39}, "sites": [["K", "2i", 0.2052, 0.1834, 0.4844], ["K", "2i", 0.249, 0.4235, 0.0912], ["K", "2i", 0.2657, 0.0426, 0.8656], ["K", "2i", 0.2788, 0.5705, 0.6512], ["Fe", "2i", 0.2459, 0.822, 0.2578], ["O", "2i", 0.0369, 0.0974, 0.2345], ["O", "2i", 0.068, 0.6305, 0.3013], ["O", "2i", 0.435, 0.8346, 0.3814], ["O", "2i", 0.4505, 0.713, 0.1181]], "relaxed_in": "r²SCAN+U (U = 2.5 eV on Fe)", "starting_structure": "a guess, made by putting other elements into another crystal's structure, and relaxing or resizing it with learned potentials"}, "ground_state": {"method": "r²SCAN+U", "program": "dft", "energy_above_hull_meV_per_atom": 0, "magnetic_order": "antiferromagnetic"}, "notes_on_the_results": {"notes": ["They are fitted to E = −Σ J e·e over pairs of unit vectors, so a positive J favours parallel spins. There are 13 couplings, out to 9.4 Å, which take in those of longer bonds. Of the couplings, 2 are too small to tell from none, and taken as none. The fit has no separate term for one bond within that reach, at 8.59 Å, so its coupling is either missing or taken in by others. The fit misses the energies by 0.01 meV per spin, where those energies span 1.7 meV per spin.", "All of one atom's couplings add up to: Fe +1.56 meV. In such a sum each counts as positive where it favours this order. In the model, parallel spins lie 0.65 meV per spin above this order, with the structure held.", "In the model this order is stable against every small turn, so no spiral, canting or other order lies lower."]}, "run_times": {"this_property": ["r²SCAN+U single point, 24 runs (spin-polarised): from 8 s to 41 s (both of those: 36 atoms, 16 k-points) on 16 vCPUs, summing to 9.1 min.", "UppASD, classical Heisenberg Monte Carlo temperature scan with the model's ground state and spin waves (4 spins and 28 couplings per cell, supercells of some thousands of spins): 16 s on 16 vCPUs (Intel Xeon).", "Together these used 2.5 vCPU-hours."]}}